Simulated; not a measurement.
{"formula": "La2Zr2O7", "space_group": "C2/m", "property": "point defect", "of": {"defect": "F on O's site", "site": ["O", "2c", 0, 0, 0.5]}, "method": {"name": "HSE06 supercell at one k-point, with the atoms held where r²SCAN left them after a search in PBEsol, and corrected for its size", "program": "VASP 6.6.1, with our DFT code for the band gap and the permittivities, and pydefect 0.10.1 for the correction"}, "notes": ["VASP then ran HSE06 on six of the defect's structures and on the perfect cell, with the atoms held. Those are the states that were stable in r²SCAN or might become so, and the hybrid hasn't tested any other charge. The valence-band top is the perfect cell's highest level, moved by r²SCAN's step from its k-point to the true top, and the gap of 5.6 eV is HSE06's by our DFT code.", "The study in r²SCAN has these doubts. A charge more negative than −1 would be unusual for this defect, and isn't counted. Its last electrons may be trapped on the host's atoms beside it. Whether a charge more negative than −1 is stable isn't known, since that turns on an energy that this method can't give. The hybrid ran only on its structures, so a level beside a charge of −2 isn't settled here either.", "Only the nearest neighbours are listed, so longer bonds may be left out.", "The remaining notes are on the crystal's structure and ground state.", "The gap in r²SCAN is typically 20 to 30% too narrow, by our tests."], "caution": "Some of these results are doubtful; see the notes after them.", "values": {"host_band_gap_eV": 5.64, "stable_charges": null, "transition_levels": [{"charges": "+1/-1", "above_valence_band_eV": null, "below_conduction_band_eV": null}]}, "structure": {"cell": {"a": 7.189, "b": 10.04, "c": 5.651, "beta": 100.51}, "sites": [["La", "4g", 0, 0.3072, 0], ["Zr", "4i", 0.2531, 0, 0.4023], ["O", "2c", 0, 0, 0.5], ["O", "4i", 0.4412, 0, 0.7195], ["O", "8j", 0.2327, 0.1642, 0.2057]], "relaxed_in": "r²SCAN", "starting_structure": "a calculated one from the Alexandria database"}, "ground_state": {"method": "r²SCAN", "program": "our DFT code", "energy_above_hull_meV_per_atom": 156, "magnetic_order": "none"}, "notes_on_the_results": {"notes": ["Charges from +1 to −3 were calculated, in a supercell of 55 atoms whose images lie 9.9 Å apart. There, at one mean-value k-point, away from Γ, VASP relaxed 19 defect structures with PBEsol, and then, with r²SCAN, the best at each charge that the defect held. A relaxation stops, often at its first step in the second functional, once it is predicted to gain under 4 meV more in the first or 8 meV in the second, and that gain is counted. One that runs out of steps may have up to 50 meV left. The size correction (after Kumagai and Oba) uses a static permittivity of 10.1 to 15.3 by axis. Of three sites it is on the one that is lowest at a charge of +1, by 0.24 and 0.37 eV in PBEsol. Its other charges were started only there, and on another site its levels may differ.", "As the Fermi level rises through the gap, the defect's charge seems to go from +1 to −1. (+1/−1) isn't settled: at a charge of 0, the study in r²SCAN, with self-interaction taken out, traps its electron, and the hybrid binds it less than that study does, and by under 0.6 eV if at all, on a structure from that study. Whatever that state's energy, the charges +1 and −1 cross 5.23 eV above the valence-band top and 0.41 eV below the conduction-band bottom, so the donor level is at least that deep. The charge of −1 may not be stable at all, since the state at a charge of 0 may lie lower.", "Counting from the valence-band top, the study from r²SCAN's energies, in the same gap, has (+1/0) at 4.90 eV; (0/−1) unsettled at 5.16 eV; (−1/−2) at 5.50 eV. That study's energy at a charge of 0 isn't plain r²SCAN's, whose self-interaction tends to spread a carrier. The trapped electron's energy is taken from its orbital, as calculated in the same structure without that carrier. Not all of that study's levels are settled.", "At a charge of +1, it has 2 Zr at 2.18 Å, where O had 2 Zr at 2.00 Å. At a charge of −1, it has 2 Zr at 2.20 to 2.24 Å and 1 O at 2.68 Å, where O had 2 Zr at 2.00 Å, and lies 1.4 Å off the site.", "With self-interaction taken out, the study in r²SCAN traps an electron 0.74 eV from the conduction-band bottom, at a charge of 0. Methods can differ by half an eV or more on such a carrier, even on one structure.", "Much of the conduction-band bottom lies on La, whose 4f levels r²SCAN misplaces, so the defect's levels are less sure than usual.", "These further numbers aren't settled. A state at a charge of 0 isn't counted, since a carrier is bound less than in r²SCAN with its self-interaction taken out. If it is counted, then by HSE06's own states, at +1, 0, −1, −2 and −3, the metastable (+1/0) lies 0.18 eV below the conduction-band bottom.", "HSE06 often makes so wide a gap too narrow, by a few tenths of an eV or, in the widest, by over 2 eV, so levels may lie further from one edge or both than is given, and one just inside the true gap may be missed.", "The remaining notes are on the crystal's structure and ground state.", "The crystal lies 156 meV per atom above another structure of this formula, a measured one (COD 2002248) in space group Fd-3m."], "on_the_method": {"known_error": "Twenty donors' levels were 0.13 eV from measured ones on average, but the eight deeper than 0.1 eV were 0.3 off and the worst 1.2."}}, "run_times": {"this_property": ["Our DFT code, r²SCAN single point (11 atoms, 48 k-points): 8 s on 4 vCPUs (AMD EPYC).", "Our DFT code, HSE06 single point with band energies (11 atoms, 30 k-points, bands at 3 k-points): 62 s on 16 vCPUs (AMD EPYC).", "Our DFT code, r²SCAN single point with band energies (11 atoms, 80 k-points, bands at 4 k-points): 9 s on 4 vCPUs (AMD EPYC).", "Our DFT code, r²SCAN DFPT Γ-point phonons, permittivity and Born charges with their ground state (11 atoms, 48 k-points, further k-points of its own for the field's response): 24 s on 16 vCPUs (AMD EPYC).", "pydefect, finite-size charge corrections, 27 runs: 2 to 3 s each on 4 vCPUs (AMD EPYC), summing to 65 s.", "Its runs, timed or not, include those on the perfect crystal, and the semilocal search for the defect's structures."]}}